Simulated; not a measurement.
{"formula": "Nb4Ni2C", "space_group": "Fd-3m", "property": "phonon-limited electrical resistivity", "method": {"name": "An attempt at harmonic phonons and their coupling to the electrons by linear response in r²SCAN, without spin–orbit coupling, and then at the Boltzmann equation, whose result our own script scales to the converged plasma energy", "program": "dft"}, "notes": ["The DFT code relaxed the crystal again in r²SCAN, where its volume is the same. Linear response gave its harmonic phonons and their coupling to the electrons, on a mesh that stands for a supercell 12 Å wide. The electrons' smearing of 0.4 eV, with which the phonons were calculated, can hide a weak charge-density wave. For the sums over the Fermi surface, the phonons and their coupling were interpolated onto a much denser mesh.", "Spin fluctuations are left out, and if they are strong here they would add to the resistivity."], "caution": "Some of these results are doubtful; see the notes after them.", "values": {"resistivity_300K_microohm_cm": null}, "structure": {"origin_choice": 2, "cell": {"a": 11.66}, "sites": [["Nb", "16c", 0, 0, 0], ["Nb", "48f", 0.4414, 0.125, 0.125], ["Ni", "32e", 0.2038, 0.2038, 0.2038], ["C", "16d", 0.5, 0.5, 0.5]], "relaxed_in": "r²SCAN", "starting_structure": "a calculated one from the Materials Project"}, "ground_state": {"method": "r²SCAN", "program": "dft", "energy_above_hull_meV_per_atom": 0, "magnetic_order": "none"}, "notes_on_the_results": {"notes": ["No value is given. Its Fermi surface has features that are too fine for the mesh. There were 2 runs, in which the phonons' mesh, the k-points and the Fermi surface's mesh stood for supercells of the following widths. At 12, 35 and 93 Å, the Fermi surface wasn't well resolved, and λ was 1.05. At 12, 35 and 140 Å, the same happened. No larger mesh was tried, by our limits on a calculation's memory and time.", "The run's numbers follow all the same. They may be far off.", "By the Boltzmann equation, phonons give a perfect crystal 378 μΩ cm at 300 K.", "Carriers, in r²SCAN: a plasma energy of 1.52 eV, 1.13 states per eV per atom at the Fermi level, and a root mean square speed of 0.11 × 10⁶ m/s. The density of states is averaged over much less than 0.1 eV, and a mean over that range differs from it.", "Scattering: λ = 1.05, and λ_tr = 1.08 with each collision counted by how much it turns the current. Half of λ_tr comes from phonons under 16.8 meV. The lifetime, by Drude's formula, is 5.63 fs.", "In μΩ cm, the resistivity is 1207 λ_tr over the square of the plasma energy in eV, times 0.94 for how fully 300 K excites the phonons, and times 0.71 for the rest: the current favours the states that scatter least, and the bands change within kT of the Fermi level. With only the temperature and the phonons' excitation changed, as in Ziman's formula, it rises by 0.370% per K at 300 K, and falls to 57.6 μΩ cm at 77 K, where that formula errs high. Half of the resistivity at 77 K comes from phonons under 14.4 meV.", "The mean free path, weighted by the current, is 0.972 nm. That is so short that a real crystal's resistivity would begin to saturate, below this value. A square wire 8 nm wide along an edge of the cubic cell would have 409 μΩ cm, if its walls scatter every electron diffusely. Wires in other directions may differ: in our two tests on cubic metals, they gave up to 7% more in NiAl, and about twice as much in ReO₃.", "By Drude's formula, the resistivity is scaled from the plasma energy on the Fermi surface's mesh to the converged one. The mean free path isn't scaled, and its change with the mesh isn't given. With an eighth of the points on the mesh for the Fermi surface, the resistivity comes out within 1%, and the wire's differs by under 1%. The density of states on the mesh for the Fermi surface is 16% above the converged one, so λ is probably about as much too high. The figure that is given for the states at the Fermi level is the converged one, and not the mesh's. These numbers are from the run at 12, 35 and 140 Å. At q = (0.5, 0.5, 0.5) in the reciprocal axes of the cell that is given, where a distortion would double the primitive cell, the phonons are merely interpolated, so an instability there could be missed."], "on_the_method": {"known_error": "In our tests it gave 0.35 to 1.6 times the measured resistivities of 37 compounds, and typically 0.85 times. Those runs had passed the checks that this one failed."}}, "run_times": {"this_property": ["r²SCAN single point, 2 runs (28 atoms): 11 s (3×3×3 k-mesh) and 33 s (6×6×6 k-mesh) on 4 vCPUs (AMD EPYC).", "r²SCAN relaxation (28 atoms, 5×5×5 k-mesh, 2 steps): 9 s on 16 vCPUs (AMD EPYC).", "r²SCAN DFPT electron–phonon coupling with its ground state, Boltzmann resistivity and Eliashberg equations, 2 runs (28 atoms, 108 k-points, 4-point q-mesh): 2.1 h (2,048-point fine k- and q-mesh) and 2.2 h (6,912-point fine k- and q-mesh) on 60 vCPUs (Intel Xeon).", "Together these used 257 vCPU-hours."]}}